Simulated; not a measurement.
{"formula": "SrLaAuTe2Se", "space_group": "Cmcm", "property": "spin–orbit splittings at the band edges", "method": {"name": "r²SCAN with spin–orbit coupling", "program": "dft", "known_error": "In our tests on 11 semiconductors with no atom heavier than tellurium, r²SCAN's split-off energies were typically 5% under the measured ones (in Carrier and Wei, arXiv:cond-mat/0403409), while its gaps are usually too narrow, and its spin splittings have had only one test against measurement (Sakano et al., arXiv:1205.3005)."}, "notes": ["The bands, and so the gap, were made self-consistent with spin–orbit coupling, with no atom moved.", "The crystal has an inversion, which with time reversal keeps every level twofold, so no band's spins are split.", "The remaining notes are on the crystal's structure and ground state.", "Without spin–orbit coupling, a narrow gap in r²SCAN+rVV10 of a compound of Sb, Te, Hg or Tl can be too wide as well as too narrow.", "With spin–orbit coupling a gap in r²SCAN+rVV10 is usually too narrow, so it needn't be nearer the real one than the gap without."], "caution": "Some of these results are doubtful; see the notes after them.", "values": {"r²SCAN_gap_without_the_coupling_eV": 1.2, "r²SCAN_gap_with_the_coupling_eV": 1.07, "valence_top_at": "Γ", "conduction_bottom_at": "Γ", "valence_spin_splitting_meV": 0, "valence_spin_splitting_coefficient_α_eV_Å": 0, "conduction_spin_splitting_meV": 0, "conduction_spin_splitting_coefficient_α_eV_Å": 0}, "structure": {"cell": {"a": 4.422, "b": 14.616, "c": 11.108}, "sites": [["Sr", "4c", 0, 0.2649, 0.25], ["La", "4a", 0, 0, 0], ["Au", "4c", 0, 0.5269, 0.25], ["Te", "8f", 0, 0.3476, 0.5652], ["Se", "4c", 0, 0.9178, 0.25]], "relaxed_in": "r²SCAN+rVV10", "starting_structure": "a calculated one from the Open Quantum Materials Database"}, "ground_state": {"method": "r²SCAN+rVV10", "program": "dft", "energy_above_hull_meV_per_atom": 73, "magnetic_order": "none"}, "notes_on_the_results": {"notes": ["Without the coupling, the valence edge at Γ has three levels within 220 meV. With it, the second pair of levels there lies 87 meV lower than the first, and the third 357 meV lower. The closest fit to one threefold level has a split-off energy of 239 meV. That doesn't count as a value, since without the coupling another level lies only 159 meV beyond them, and may be among those pairs.", "Without the coupling, the conduction edge isn't a threefold level that lies clear of the other bands, so it gets no split-off energy."]}, "run_times": {"this_property": ["r²SCAN single point, 2 runs (12 atoms): 17 s (24 k-points) and 30 s (120 k-points) on 4 vCPUs (AMD EPYC).", "r²SCAN single point with band energies (12 atoms, 24 k-points, bands at 52 k-points): 10 s on 16 vCPUs (AMD EPYC).", "r²SCAN single point with band energies (12 atoms, 24 k-points, bands at 4 k-points): 16 s on 4 vCPUs (AMD EPYC).", "r²SCAN+SOC single point with band energies (12 atoms, 24 k-points, with a search for the band edges over many further k-points): 27 s on 16 vCPUs (AMD EPYC).", "Together these used 14 vCPU-minutes."]}}